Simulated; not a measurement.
{"film": "amorphous CaMgSi₂O₆", "gas": "O₂", "method": "Plane-wave PAW DFT in VASP 6.6.1, at Γ, in fixed periodic cells with one neutral molecule or atom of the gas. The learned potential PET-MAD-S 1.6, with D3, proposed the sites and paths, and chose the optimiser's steps. It knows no spin, so it was shown N₂ in place of O₂. The search can therefore miss places where O₂ takes an electron from the film or reacts with it. Any structure here was then relaxed on r²SCAN+rVV10's own forces, with a cutoff of 400 eV and VASP's standard PAW datasets for most non-metals. Those settings also gave the vibrations, and leave multiple bonds such as N₂'s about 1% too long. Energies are single points at those structures, with more accurate datasets and a cutoff of 600 eV, in r²SCAN+rVV10, rev-vdW-DF2, PBE0-D3(BJ) and r²SCAN. The last lacks long-range dispersion, and any of them may prefer another site or path than the first's. O₂ is held in its triplet. Energies have no zero-point or thermal term, unless they say so.", "cells": "The film is modelled by 6 periodic cells, with no surface, which were chosen from 8 for a low energy, a wide gap and few dangling bonds. First the learned potential PET-MAD-S 1.6 quenched them from the melt at a median of about 70 K/ps, with springs to keep hot anions from pairing. r²SCAN, in an earlier build of our DFT code, then aged each by keeping whichever of over 100 local disturbances lowered it, and r²SCAN+rVV10 relaxed it to zero stress. This case tried 5 of them, with their atoms relaxed again in VASP.", "check_against_measurements": "This case has no verdict of its own. r²SCAN+rVV10's medians, with zero-point energy, were compared with measurements by marks that were set beforehand. Plain, melt-quenched amorphous SiO₂ passes, against silica glass. For He, Ne, H₂, O₂, Ar and N₂ the barriers to diffusion are off by 0.11 eV (14%) on average, and the permeabilities, at 200 to 1,000 °C, by a factor of 5. With Kr too, the permeabilities' activation energies are off by 0.16 eV (19%). Ar's barriers are too high, and O₂'s and N₂'s too low. SiO₂ of ordinary density that was built by bond switching is too open: its permeabilities are about 30 times too high, and their activation energies just miss their mark of 25%. A looser set of four barriers to diffusion, whose real films may differ from these cells, is off by 44%, and misses its mark of 35%. He's in amorphous ZrSiO₄ is within 1%, and water's is too low by under 10% in SiO₂ and by about a quarter in porous SiCOH, but H₂'s in hydrogenated carbon is six times too high. Against membranes that probably have pores or defects, with no mark, the activation energies of He and H₂ in SiC:H are six to eight times too high, and in the most methylated SiCOH, He's is about 20% too high and CO₂'s a third of the measured one. So a deposited film may pass a gas far more easily than these cells do.", "known_errors": "These are of the barrier to permeation in r²SCAN+rVV10, with percentages of the values' mean size. A case's cells scatter by 0.42 eV (37%) on average, as a standard deviation, so a median of five is itself rough. In cells of 22 films, nearly all of light elements, eight k-points or single points in a second code (our DFT code) each moved it by under 0.01 eV (under 1%) on average. Relaxing at the final settings moved it by 0.02 eV (1%), mostly through one cell that fell by a fifth. In the learned potential, eight copies of the cell with one molecule lowered it by 0.04 eV (3%) on average, and by up to 0.12 eV, in the 20 that converged. A harder search from another seed gave the same value, to 0.03 eV, in 24 of 28 cells, a lower one in two, a higher one in one, and no path in one. ", "film_alone": {"atoms_in_a_cell": {"Ca": 11, "Mg": 11, "O": 66, "Si": 22}, "density_g_per_cm3": 2.78, "median_gap_at_Γ_eV": {"r²SCAN+rVV10": 4.52, "rev-vdW-DF2": 3.96, "PBE0-D3(BJ)": 6.47, "r²SCAN": 4.63}}, "definitions": "A cell's path is the lowest that was found on which the gas can go on without end, in any one direction, through the periodic film. A window is a narrow place between two voids, and a top is a maximum of the energy along a path. The barrier to permeation is the highest top's energy minus the free gas's, and is negative where the whole path lies below that. The barrier to diffusion is that top's energy minus the cell's lowest site's, for a gas that has come to equilibrium among the sites. The gas has to stay whole, with no new covalent bond, though it may bind to a metal's ion, and H₂O, NH₃, HF and H₂ to any cation. Nothing here includes pinholes, cracks, grain boundaries, pores wider than a cell or transport after a reaction, any of which can carry far more in a real film. The potential searched the windows, dropping any hop in which the gas reacts, and it alone shows that a path joins up. DFT converged those of its tops that could be the highest, and their rivals, and then relaxed to both sides of the highest. A ring is a loop of the film's bonds at that top. The gas is followed in straight lines from the top to the minima on both sides, and may cross the smallest ring well before or after the top, which counts only if that ring is still whole. A larger ring is also named if one was found around the gas at the top. A top's lowest vibration is taken for the one along the path, and is left out. The gas's vibrations are harmonic, with the film held. One whose force constant is negative or under 0.05 eV/Å² is listed as soft, and is raised to that wherever it's used. The film's strain energy is that of its atoms as they stand, with the gas taken away, minus the relaxed film's. Two of the film's atoms count as bonded up to 0.33 Å beyond their covalent radii's sum, but not a metal to a metal, Si or Ge, nor two cations that only share an edge. A bond is listed as broken or made only if their distance also changes by more than 0.5 Å.", "cells_with_a_value": 5, "doubts": ["Some of these results are doubtful; see the notes after them."], "median_barrier_to_permeation_eV": {"r²SCAN+rVV10": 1.51, "rev-vdW-DF2": 1.68, "PBE0-D3(BJ)": 1.87, "r²SCAN": 1.8}, "methods_with_dispersion_agree_on_that": {"on_the_sign": true, "spread_eV": 0.36, "as_a_percent_of_r²SCAN+rVV10's": 24}, "median_barrier_to_diffusion_eV": {"r²SCAN+rVV10": 1.58, "rev-vdW-DF2": 1.64, "PBE0-D3(BJ)": 1.71, "r²SCAN": 1.6}, "r²SCAN+rVV10's_medians_with_the_gas's_zero-point_energy_eV": {"permeation": 1.55, "diffusion": 1.6}, "rough_permeability": {"about": "By transition-state theory at each cell's highest top alone: (kT/h) × (q_top/q_gas) × exp(−E/kT) × L²/(3V) ÷ RT. E is the barrier to permeation with no zero-point energy, L the path's repeat and V the cell's volume. q_top is the partition function of the gas's vibrations there, less the lowest, and q_gas the free ideal gas's in a unit volume, both from the bottoms of their wells. Every method takes r²SCAN+rVV10's vibrations. For a dilute gas, the flux through a film is this times the difference in pressure, divided by the thickness. It leaves out other paths and tops, tunnelling, the film's own motion and any change in the film on heating. It's therefore uncertain by a power of ten at best, and by many where the barrier is high, the film is cold or the cells differ.", "median_log10_of_mol_per_m_s_Pa": {"25 °C": {"r²SCAN+rVV10": -41.6, "rev-vdW-DF2": -44.6, "PBE0-D3(BJ)": -47.7, "r²SCAN": -46.5}, "200 °C": {"r²SCAN+rVV10": -31.9, "rev-vdW-DF2": -33.8, "PBE0-D3(BJ)": -35.7, "r²SCAN": -35.0}, "400 °C": {"r²SCAN+rVV10": -26.9, "rev-vdW-DF2": -28.3, "PBE0-D3(BJ)": -29.6, "r²SCAN": -29.0}, "900 °C": {"r²SCAN+rVV10": -21.8, "rev-vdW-DF2": -22.6, "PBE0-D3(BJ)": -23.3, "r²SCAN": -23.0}}, "r²SCAN+rVV10's_in_each_cell": {"25 °C": [-55.8, -63.1, -41.6, -41.6, -37.3], "200 °C": [-41.0, -45.6, -31.9, -31.9, -29.2], "400 °C": [-33.5, -36.6, -26.9, -26.9, -25.1], "900 °C": [-25.8, -27.5, -21.7, -21.8, -20.8]}}, "by_cell": {"cell 1": {"search": "The potential tried 72 windows and relaxed 120 hops among 66 sites, in 73,050 force calls. The path repeats after 11.3 Å. DFT was run at 4 of its 8 tops, and at 4 of rival paths.", "highest_top": {"energy_above_the_free_gas_eV": {"r²SCAN+rVV10": 2.3, "rev-vdW-DF2": 2.4, "PBE0-D3(BJ)": 2.65, "r²SCAN": 2.61}, "r²SCAN+rVV10": {"zero-point_energy_above_the_free_gas's_eV": 0.07, "gas's_wavenumbers_per_cm": [240, 290, 350, 350, 1490], "gas's_bonds_Å": [1.24], "nearest_contacts_Å": "O···Ca 2.34, O···O 2.36, O···O 2.41, O···O 2.44, O···O 2.48, O···O 2.65", "gas's_Bader_charge": -0.15, "gas's_share_of_its_free_spin": 0.93, "from_its_centre_to_the_untouched_film's_nearest_atom_Å": 1.24, "film's_largest_move_Å": "O 1.28", "film's_strain_energy_eV": 1.2, "film's_bonds_changed": {"broken": {"Ca–O": 1}}, "gas's_atoms_from_its_centre_Å": "O 0.23 -0.06 -0.57; O -0.23 0.06 0.57", "film's_atoms_within_4_Å_of_that_centre": "Ca -0.47 -2.24 0.25; O 0.04 2.29 -0.58; O 2.00 0.97 0.96; O -1.77 -1.14 -1.38; O 1.77 -1.89 0.56; Si 1.58 2.23 0.00; O -2.59 0.77 0.42; Si 2.62 -0.59 1.09; Si -2.95 -0.18 -0.86; O -1.15 1.72 2.60; O 2.30 1.89 -1.52; Si -2.26 1.97 1.51; O 0.47 -1.15 -3.18; O -0.26 -1.94 2.89; Ca -0.82 0.73 -3.36; O -2.48 -2.18 1.38; Si -1.01 3.49 -0.75; O 3.88 -0.49 0.06; O -3.15 0.86 -2.17; O -2.00 3.34 0.56"}}, "barrier_to_diffusion_eV": {"r²SCAN+rVV10": 2.01, "rev-vdW-DF2": 1.83, "PBE0-D3(BJ)": 2.16, "r²SCAN": 2.05}, "the_step_across_that_top_in_r²SCAN+rVV10": {"gas's_move_Å": 4.2, "film's_largest_move_Å": 1.1, "smallest_ring_found_that_the_gas_passes_through": "CaSi₅O₆", "top_above_the_minima_on_its_two_sides,_at_the_relaxations'_settings_eV": [1.49, 0.12]}}, "cell 2": {"search": "The potential tried 70 windows and relaxed 135 hops among 89 sites, in 86,221 force calls. The path repeats after 10.9 Å. DFT was run at 2 of its 5 tops, and at 9 of rival paths. It found a dip beside the highest, and so searched on beyond that.", "highest_top": {"energy_above_the_free_gas_eV": {"r²SCAN+rVV10": 2.76, "rev-vdW-DF2": 2.76, "PBE0-D3(BJ)": 3.14, "r²SCAN": 3.07}, "r²SCAN+rVV10": {"it_is": "a converged saddle", "zero-point_energy_above_the_free_gas's_eV": 0.05, "gas's_wavenumbers_per_cm": [170, 210, 320, 340, 1440], "gas's_bonds_Å": [1.244], "nearest_contacts_Å": "O···O 2.30, O···Mg 2.32, O···O 2.34, O···Ca 2.38, O···O 2.52, O···O 2.63", "gas's_Bader_charge": -0.24, "gas's_share_of_its_free_spin": 0.88, "from_its_centre_to_the_untouched_film's_nearest_atom_Å": 1.74, "film's_largest_move_Å": "Ca 1.33", "film's_strain_energy_eV": 2.02, "film's_bonds_changed": {"broken": {"Ca–O": 2, "Mg–O": 1}, "made": {"Ca–O": 2, "Mg–O": 1}}, "gas's_atoms_from_its_centre_Å": "O -0.40 -0.32 -0.36; O 0.40 0.32 0.36", "film's_atoms_within_4_Å_of_that_centre": "Mg -1.37 0.19 1.86; O -1.32 1.84 0.85; O -1.20 -1.65 1.33; O 1.83 -0.34 -1.75; O 1.93 -1.65 0.70; Ca -0.09 -1.20 -2.55; Si 2.70 -0.71 -0.48; O -0.85 0.91 -2.75; O 0.52 3.02 -0.90; Si -0.58 3.14 0.29; O 3.27 0.57 0.36; Ca 1.38 1.74 -2.60; O -3.57 -0.29 -0.34; Ca -3.08 1.89 -0.81; Si 2.23 -1.80 2.37; O 0.50 -3.30 -1.66; Si -2.13 -2.92 1.13; O -0.82 0.34 3.73"}}, "barrier_to_diffusion_eV": {"r²SCAN+rVV10": 2.43, "rev-vdW-DF2": 2.31, "PBE0-D3(BJ)": 2.39, "r²SCAN": 2.42}, "the_step_across_that_top_in_r²SCAN+rVV10": {"gas's_move_Å": 3.1, "film's_largest_move_Å": 1.5, "smallest_ring_found_that_the_gas_passes_through": "Ca₂MgSi₃O₆", "top_above_the_minima_on_its_two_sides,_at_the_relaxations'_settings_eV": [2.17, 0.03]}}, "cell 3": {"search": "The potential tried 72 windows and relaxed 59 hops among 39 sites, in 39,844 force calls. The path repeats after 11.0 Å. DFT was run at 3 of its 9 tops, and at 4 of rival paths. It found a dip beside the highest, and so searched on beyond that.", "highest_top": {"energy_above_the_free_gas_eV": {"r²SCAN+rVV10": 1.51, "rev-vdW-DF2": 1.67, "PBE0-D3(BJ)": 1.87, "r²SCAN": 1.8}, "r²SCAN+rVV10": {"it_is": "a converged saddle", "zero-point_energy_above_the_free_gas's_eV": 0.04, "gas's_wavenumbers_per_cm": [100, 160, 290, 300, 1480], "gas's_bonds_Å": [1.242], "nearest_contacts_Å": "O···O 2.34, O···O 2.45, O···Ca 2.47, O···O 2.62, O···O 2.64, O···O 2.98", "gas's_Bader_charge": -0.15, "gas's_share_of_its_free_spin": 0.93, "from_its_centre_to_the_untouched_film's_nearest_atom_Å": 1.47, "film's_largest_move_Å": "Ca 1.82", "film's_strain_energy_eV": 1.33, "film's_bonds_changed": {"broken": {"Ca–O": 2}, "made": {"Ca–O": 2, "Mg–O": 1}}, "gas's_atoms_from_its_centre_Å": "O 0.27 0.55 -0.09; O -0.27 -0.55 0.09", "film's_atoms_within_4_Å_of_that_centre": "Ca -1.58 0.46 -1.75; O 2.15 0.20 1.44; O -2.33 1.09 0.38; O 0.87 -2.54 0.56; O -0.19 0.72 2.85; O 1.37 1.44 -2.31; O -0.08 -0.63 -3.02; Si 1.39 0.45 2.89; Ca -1.31 2.44 1.87; O 3.31 -0.56 -0.64; O -3.27 -1.30 -0.46; Si 1.27 0.20 -3.33; Si -3.56 0.08 0.32; Si 3.35 -0.80 1.00; Ca 2.99 1.94 -0.70; Mg 1.40 -2.47 2.50; Si 0.15 -3.94 0.42; O -1.53 2.76 -2.43"}}, "barrier_to_diffusion_eV": {"r²SCAN+rVV10": 1.28, "rev-vdW-DF2": 1.25, "PBE0-D3(BJ)": 1.37, "r²SCAN": 1.28}, "the_step_across_that_top_in_r²SCAN+rVV10": {"gas's_move_Å": 1.6, "film's_largest_move_Å": 0.5, "smallest_ring_found_that_the_gas_passes_through": "Ca₂Si₄O₆", "top_above_the_minima_on_its_two_sides,_at_the_relaxations'_settings_eV": [0.1, 0.11]}}, "cell 4": {"search": "The potential tried 72 windows and relaxed 77 hops among 64 sites, in 54,417 force calls. The path repeats after 15.5 Å. DFT was run at 6 of its 10 tops, and at 2 of rival paths.", "highest_top": {"energy_above_the_free_gas_eV": {"r²SCAN+rVV10": 1.5, "rev-vdW-DF2": 1.68, "PBE0-D3(BJ)": 1.81, "r²SCAN": 1.78}, "r²SCAN+rVV10": {"it_is": "the highest of a few structures that were relaxed across the path, as no saddle converged near the proposed one", "zero-point_energy_above_the_free_gas's_eV": 0.05, "gas's_wavenumbers_per_cm": [160, 260, 280, 310, 1480], "gas's_bonds_Å": [1.24], "nearest_contacts_Å": "O···Mg 2.16, O···O 2.38, O···O 2.46, O···O 2.50, O···O 2.54, O···O 2.59", "gas's_Bader_charge": -0.21, "gas's_share_of_its_free_spin": 0.91, "from_its_centre_to_the_untouched_film's_nearest_atom_Å": 1.91, "film's_largest_move_Å": "O 0.78", "film's_strain_energy_eV": 0.66, "film's_bonds_changed": {"broken": {"Mg–O": 1}, "made": {"Ca–O": 1, "Mg–O": 1}}, "gas's_atoms_from_its_centre_Å": "O -0.56 0.23 0.13; O 0.56 -0.23 -0.13", "film's_atoms_within_4_Å_of_that_centre": "Mg -1.74 -1.22 1.22; O 1.33 1.75 -1.22; O 0.05 -1.90 1.70; O 0.24 2.12 1.49; O -0.80 -1.45 -2.01; O -1.43 0.96 -2.20; Si 0.98 2.64 0.11; Mg 0.44 0.53 -2.78; Si -2.14 -0.45 -1.91; O -2.87 -0.75 -0.51; O 2.34 -1.91 0.34; Si 1.06 -2.77 0.87; Mg -0.13 0.79 3.02; O -1.92 0.10 2.64; O 0.39 -3.41 -0.50; Si -0.56 -3.06 -1.80; Mg 3.25 1.28 -1.53; O 0.07 3.91 -0.33; O 3.48 -0.67 -1.78"}}, "barrier_to_diffusion_eV": {"r²SCAN+rVV10": 1.58, "rev-vdW-DF2": 1.63, "PBE0-D3(BJ)": 1.66, "r²SCAN": 1.58}}, "cell 5": {"search": "The potential tried 71 windows and relaxed 13 hops among 35 sites, in 21,483 force calls. The path repeats after 10.9 Å. DFT was run at 1 of its 3 tops, and at 0 of rival paths.", "highest_top": {"energy_above_the_free_gas_eV": {"r²SCAN+rVV10": 1.24, "rev-vdW-DF2": 1.43, "PBE0-D3(BJ)": 1.55, "r²SCAN": 1.52}, "r²SCAN+rVV10": {"it_is": "a converged saddle", "zero-point_energy_above_the_free_gas's_eV": 0.05, "gas's_wavenumbers_per_cm": [170, 210, 250, 280, 1530], "gas's_bonds_Å": [1.237], "nearest_contacts_Å": "O···O 2.40, O···O 2.44, O···O 2.54, O···Ca 2.60, O···O 2.60, O···O 2.70", "gas's_Bader_charge": -0.11, "gas's_share_of_its_free_spin": 0.95, "from_its_centre_to_the_untouched_film's_nearest_atom_Å": 2.2, "film's_largest_move_Å": "Ca 2.03", "film's_strain_energy_eV": 0.75, "part_of_that_which_stays_once_the_film_is_relaxed_without_the_gas_eV": 0.35, "film's_bonds_changed": {"broken": {"Ca–O": 1, "Mg–O": 1}, "made": {"Ca–O": 3}}, "gas's_atoms_from_its_centre_Å": "O -0.13 -0.57 0.21; O 0.13 0.57 -0.21", "film's_atoms_within_4_Å_of_that_centre": "O -2.30 0.82 -0.28; O 1.57 -0.02 -2.03; Ca -1.76 0.61 1.84; O -0.77 -1.32 -2.20; Ca 2.58 -0.72 0.15; O 0.31 0.53 2.67; Si 0.86 -1.38 -2.38; O 0.14 2.78 1.05; O 1.55 -1.75 1.96; O 1.45 -2.45 -1.22; O 2.58 1.53 0.99; Si 0.55 -1.01 3.00; O -0.96 -1.63 2.72; Mg 1.38 2.08 2.52; Si -3.49 1.18 -1.19; Si -1.22 3.60 1.19; Si -2.09 -2.16 -2.62"}}, "barrier_to_diffusion_eV": {"r²SCAN+rVV10": 1.58, "rev-vdW-DF2": 1.64, "PBE0-D3(BJ)": 1.71, "r²SCAN": 1.6}, "the_step_across_that_top_in_r²SCAN+rVV10": {"gas's_move_Å": 7.0, "film's_largest_move_Å": 0.1, "smallest_ring_found_that_the_gas_passes_through": "Ca₂MgSi₄O₇", "top_above_the_minima_on_its_two_sides,_at_the_relaxations'_settings_eV": [1.23, 1.31]}}}, "notes_on_the_results": {"doubts": ["The search in cell 1 stopped at its limit, so a lower path is more likely to have been missed there.", "The search in cell 2 stopped at its limit, so a lower path is more likely to have been missed there.", "The relaxations from the two sides of cell 4's highest top ended in about the same place, so DFT hasn't shown what it joins.", "In cell 4, r²SCAN+rVV10 confirmed no saddle at 1 of the path's tops, and slid well aside and below the proposal there, so the value may be too low."]}, "run_times": ["r²SCAN+rVV10 relaxation and vibrations of the free gas, in VASP (2 atoms): 442 s on 16 vCPUs (AMD EPYC).", "single points in r²SCAN+rVV10, then rev-vdW-DF2, then r²SCAN, then PBE0-D3(BJ), in VASP, 16 runs (2 to 112 atoms): 340 to 4,422 s each on 16 vCPUs (AMD EPYC, Intel Xeon).", "r²SCAN+rVV10 relaxation of the film alone, in VASP, 12 runs (110 atoms): 193 to 1,703 s each on 16 vCPUs (AMD EPYC, Intel Xeon).", "the search for sites and paths with the learned potential PET-MAD-S 1.6, 5 runs (112 atoms): 5,237 to 10,479 s each on 16 vCPUs (AMD EPYC, Intel Xeon).", "r²SCAN+rVV10 relaxation of the gas at a site, in VASP, 14 runs (112 atoms): 404 to 1,270 s each on 16 vCPUs (AMD EPYC, Intel Xeon).", "r²SCAN+rVV10 search for the saddle at a top, in VASP, 37 runs (112 atoms): 950 to 9,130 s each on 16 vCPUs (AMD EPYC, Intel Xeon).", "r²SCAN+rVV10 relaxations from both sides of the highest top, in VASP, 5 runs (112 atoms): 2,507 to 5,901 s each on 16 vCPUs (AMD EPYC, Intel Xeon).", "single points in r²SCAN+rVV10, in VASP, 10 runs (110 atoms): 257 to 673 s each on 16 vCPUs (AMD EPYC, Intel Xeon).", "r²SCAN+rVV10 vibrations of the gas in the held film, in VASP, 10 runs (112 atoms): 1,236 to 2,092 s each on 16 vCPUs (AMD EPYC, Intel Xeon)."]}